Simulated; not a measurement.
{"formula": "MgTa2O6", "space_group": "Pbcn", "property": "point defect", "of": {"defect": "Cl on O's site", "site": ["O", "8d", 0.0793, 0.1155, 0.5902]}, "method": {"name": "r²SCAN supercell at one k-point, searched from several starting structures in PBEsol, relaxed in VASP, given its energies by single points in our DFT code, corrected for its size, and set against HSE06's band edges", "program": "VASP 6.6.1 for the supercells' structures, with our DFT code for their energies, our DFT code for the band edges and the permittivity, and pydefect 0.10.1 for the correction", "known_error": "Twenty donors' levels were 0.15 eV from measured ones on average, but the seven deeper than 0.1 eV were 0.4 off and the worst 1.4; formation energies were 0.5 eV off for Schottky and Frenkel pairs, nearly all in halides, and a like calculation of neutral oxygen vacancies was 0.8 eV off. All those tests but the oxygen vacancies' had VASP's energies for the supercells, and not our DFT code's. The cells weren't relaxed again in our DFT code, which would usually change the energies only slightly. A capture's relaxation and emission peak are more sensitive to that."}, "notes": ["Only the nearest neighbours are listed, so longer bonds may be left out. In such a compound of Ta, HSE06's gap may be too wide as well as too narrow, and the levels' depths err with it. The edges' error also passes into the formation energies of charged states, and of those with a shallow or localised carrier.", "The remaining notes are on the crystal's structure and ground state.", "In a wide-gap oxide of Ti, V, Nb, Ta, Mo or W, the gap in r²SCAN is typically 0 to 15% below the measured edge of absorption, by our tests."], "caution": "Some of these results are doubtful; see the notes after them.", "structure": {"cell": {"a": 14.19, "b": 5.713, "c": 5.038}, "sites": [["Mg", "4c", 0, 0.1606, 0.25], ["Ta", "8d", 0.1598, 0.3215, 0.7424], ["O", "8d", 0.0793, 0.1155, 0.5902], ["O", "8d", 0.0962, 0.3952, 0.0712], ["O", "8d", 0.2442, 0.3745, 0.4176]], "relaxed_in": "r²SCAN", "starting_structure": "a guess, made by putting other elements into another crystal's structure, and relaxing or resizing it with learned potentials"}, "values": {"host_band_gap_eV": 5.76, "stable_charges": [1, 0, -1], "further_charges_may_be_stable": true, "transition_levels": [{"charges": "+1/0", "above_valence_band_eV": 4.26, "below_conduction_band_eV": 1.5, "kind": "electron localised at the defect"}, {"charges": "0/-1", "above_valence_band_eV": null, "below_conduction_band_eV": null}], "formation_energy_with_fermi_level_at_valence_band_top_eV": {"+1": -2.2, "0": 2.06, "-1": 7.06}, "formation_energy_with_fermi_level_in_mid_gap_eV": 0.68, "growth_for_these_energies": {"favours_the_defect": "most", "chemical_potentials_from_elements_at_0_K_eV": {"Cl": -2.14, "O": -4.32}, "in_equilibrium_with": ["solid MgCl₂ from the Materials Project", "solid Ta₂Cl₅ from the Materials Project", "solid Ta₄O₅ (structure by analogy)"]}, "unpaired_electrons": {"+1": 0, "0": 1, "-1": 0}, "capture_of_a_carrier": {"charge_before": 0, "captures": "hole", "zero_phonon_line_eV": 4.26, "relaxation_energy_eV": 1.14, "mean_phonon_energy_meV": 70, "huang_rhys_factor": 16.3, "classical_barrier_to_nonradiative_capture_eV": 2.15, "emission_peak_if_radiative_eV": 3.12, "emission_width_at_300_K_eV": 0.71}}, "ground_state": {"method": "r²SCAN", "program": "our DFT code", "energy_above_hull_meV_per_atom": 0, "magnetic_order": "none"}, "notes_on_the_results": {"notes": ["Charges from +1 to −3 were calculated, in a supercell of 144 atoms whose images lie 11.4 Å apart. There, at one mean-value k-point, away from Γ, VASP relaxed 21 defect structures with PBEsol, and then, with r²SCAN, the best at each charge that the defect held. A relaxation stops, often at its first step in the second functional, once it is predicted to gain under 4 meV more in the first or 8 meV in the second, and that gain is counted. One that runs out of steps may have up to 50 meV left. The size correction (after Kumagai and Oba) uses a static permittivity of 12 to 24 by axis. Of three sites it is on the one that is lowest at a charge of +1, by 0.01 and 0.49 eV in PBEsol. Its other charges were started only there, and on another site its levels may differ.", "Aligned by the mean electrostatic potential, HSE06's valence-band top lies 0.75 eV below r²SCAN's, and its conduction-band bottom 0.36 eV above r²SCAN's, whose gap is 4.66 eV with the supercell's settings. These values leave out spin–orbit coupling, which narrows the ground state's gap by 0.03 eV. Unless it is said below, a deep level stays put while those edges move, so its depth changes by that edge's shift.", "The formation energies and levels are from single points in our DFT code with r²SCAN, at the same k-point, on the structures that VASP relaxed: the perfect cell's and the defect's at charges of +1, 0, −1, −2 and −3, and also as the trapped electron distorts it. The elements' energies are our DFT code's too, as the chemical potentials are. The structures, the spins, the orbitals that decide which states count and the relaxation that follows a capture are VASP's. So are r²SCAN's own gap and band edges above, and the energy by which the perfect crystal traps a carrier, which therefore compares only roughly with the energies here.", "At the level (+1/0) the electron is localised on a pair of Ta that were 3.07 Å apart. Its energy is taken from the orbital that it fills, in the distorted cell with that orbital empty, since r²SCAN would spread it out, and moves with the conduction-band bottom from r²SCAN to HSE06. The level (0/−1) isn't settled, since if the localised electron comes out too deep, it comes out too near the conduction band. The crossing (+1/−1) doesn't depend on that, and lies 4.63 eV above the valence-band top.", "At a charge of +1, it has 1 Ta at 2.31 Å, 2 Mg at 2.35 Å and 2 O at 2.80 Å, where O had 1 Ta at 1.81 Å, 2 Mg at 2.07 to 2.10 Å and 2 O at 2.76 to 2.84 Å. At a charge of −1, it has 2 Mg at 2.33 Å and 1 Ta at 2.37 Å, where O had 1 Ta at 1.81 Å and 2 Mg at 2.07 to 2.10 Å. At a charge of −2, with one unpaired electron and 66% of the atoms' spin on two Ta, it has 2 Mg at 2.32 Å and 1 Ta at 2.39 Å, where O had 1 Ta at 1.81 Å and 2 Mg at 2.07 to 2.10 Å. At a charge of 0 the defect has the localised electron. It is shared by two Ta, which close from 3.07 to 2.86 Å and hold 48% and 23% of its orbital.", "At a charge of 0 the defect can capture a hole from the valence-band top, which frees 4.26 eV. The atoms then move, by 2.6 amu^½ Å in mass-weighted distance, and give 1.14 eV to phonons, so the emission peaks at 3.12 eV. Of that relaxation, 0.28 eV is the correction for the cell's size, mostly for the ions' polarisation beyond it. The motion and its forces are only those within the cell. By the forces that set off that motion, the phonons' mean energy is 70 meV, and so the Huang–Rhys factor is 16. That makes the band 0.66 eV wide at half its height in the cold, and 0.71 eV at 300 K. The two states' parabolas cross 2.1 eV up, which is the classical barrier to capture without light. Any error in HSE06's gap passes into these energies. Stiff modes rule the phonons' mean energy, so the Huang–Rhys factor is a lower bound. The hole is taken from its band's edge, though by this method it first traps itself in this crystal, by 0.69 eV, which would lower the zero-phonon line by as much. In our tests in GaN, this method's emission peaks were 0.15 to 0.9 eV too low.", "A charge more negative than −1 would be unusual for this defect, and isn't counted. Its last electrons may be trapped on the host's atoms beside it. By this method an electron also traps itself in the perfect crystal, by 0.62 eV, so no more than the rest of its depth binds it to the defect. Whether a charge more negative than −1 is stable isn't known, since that turns on an energy that this method can't give.", "These numbers aren't settled, and are only for information. With the Fermi level at the valence-band top, the formation energy came out at 12.31 eV at a charge of −2. Counted from the valence-band top, the runs put the level (0/−1) at 5.00 eV and the level (−1/−2) at 5.25 eV.", "Cl₂ and O₂ are taken as no richer than at 1000 K and 1 bar, and all else is at 0 K. With the Fermi level less than 2.20 eV above the valence-band top its energy is below zero, so it would form until it had pushed the Fermi level back. The supercell's shape and volume were held, and the strain around this Cl reaches its images, so the formation energies may be too high or too low."]}, "run_times": {"this_property": ["Our DFT code, r²SCAN single point (36 atoms, 24 k-points): 12 s on 4 vCPUs (Intel Xeon).", "Our DFT code, HSE06 single point with band energies (36 atoms, 18 k-points, bands at 2 k-points): 74 s on 16 vCPUs (AMD EPYC).", "Our DFT code, r²SCAN single point with band energies (36 atoms, 50 k-points, bands at 4 k-points): 5 s on 16 vCPUs (AMD EPYC).", "Our DFT code, r²SCAN DFPT Γ-point phonons, permittivity and Born charges with their ground state (36 atoms, 24 k-points, further k-points of its own for the field's response): 77 s on 16 vCPUs (AMD EPYC).", "pydefect, finite-size charge corrections, 27 runs: 1 to 5 s each on 4 vCPUs (AMD EPYC), summing to 53 s.", "Our DFT code, r²SCAN single point, 7 runs (144 atoms, 1 k-point): from 47 s to 2.4 min (spin-polarised) on 4 vCPUs (Intel Xeon), summing to 10 min.", "Our DFT code, r²SCAN single point with band energies (36 atoms, 50 k-points, bands at 14 k-points): 51 s on 4 vCPUs (Intel Xeon).", "Its runs, timed or not, include those on the perfect crystal, and any on an element, but not those behind its hull of competing phases."]}}